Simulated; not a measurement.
{"formula": "La5ScMg6", "space_group": "Cmmm", "property": "electric field gradients and quadrupole couplings", "method": {"name": "r²SCAN", "program": "dft", "known_error": "In our tests on 74 crystals, none a known magnet or with a U, 83 quadrupole couplings lay typically 10% from the measured ones, but small ones can be far off, and in four salts with nearly degenerate d orbitals Fe's Mössbauer splittings were mostly 1.6 to 3 times too large."}, "notes": ["The gradients are for atoms at rest. Vzz is the tensor's principal value of largest size. A coupling is the size of eQVzz/h, for the isotope's tabulated quadrupole moment Q (Stone, IAEA, INDC(NDS)-0833, 2021). A site's number counts its element's sites in the structure's order.", "The gradients are those of the magnetic state, whose order, uneven filling of the orbitals or slight distortion can give a site a gradient or an asymmetry that the structure's symmetry forbids. Where it makes a site's atoms differ, the largest is given. An NQR line leaves out the hyperfine field of that order, which would split it."], "caution": "Some of these results are doubtful; see the notes after them.", "values": {"sites": {"La1": {"Vzz_1e21_V_per_m2": -2.21, "asymmetry": 0.39, "isotope": "139La", "quadrupole_coupling_size_MHz": 11.0, "highest_NQR_line_MHz": 2.33}, "La2": {"Vzz_1e21_V_per_m2": -4.62, "asymmetry": 0.17, "isotope": "139La", "quadrupole_coupling_size_MHz": 23.0, "highest_NQR_line_MHz": 4.92}, "La3": {"Vzz_1e21_V_per_m2": 1.47, "asymmetry": 0.4, "isotope": "139La", "quadrupole_coupling_size_MHz": 7.31, "highest_NQR_line_MHz": 1.54}, "Sc": {"Vzz_1e21_V_per_m2": 0.38, "asymmetry": 0.31, "Vzz_axis": "along c", "isotope": "45Sc", "quadrupole_coupling_size_MHz": 2.02, "highest_NQR_line_MHz": 0.428}, "Mg1": {"Vzz_1e21_V_per_m2": -0.42, "asymmetry": 0.34, "isotope": "25Mg", "quadrupole_coupling_size_MHz": 2.04, "highest_NQR_line_MHz": 0.6}, "Mg2": {"Vzz_1e21_V_per_m2": -0.39, "asymmetry": 0.02, "isotope": "25Mg", "quadrupole_coupling_size_MHz": 1.9, "highest_NQR_line_MHz": 0.57}}}, "structure": {"cell": {"a": 5.504, "b": 16.56, "c": 7.926}, "sites": [["La", "2a", 0, 0, 0], ["La", "4i", 0, 0.324, 0], ["La", "4j", 0, 0.3347, 0.5], ["Sc", "2d", 0, 0, 0.5], ["Mg", "4l", 0, 0.5, 0.2628], ["Mg", "8n", 0, 0.1577, 0.2636]], "relaxed_in": "r²SCAN", "starting_structure": "a calculated one from the Alexandria database"}, "ground_state": {"method": "r²SCAN", "program": "dft", "energy_above_hull_meV_per_atom": 28, "magnetic_order": "ferrimagnetic", "kind_of_order_is_decided_in_this_method": false}, "notes_on_the_results": {"notes": ["At Sc, a coarser mesh of k-points changes the gradient by 7%.", "At La1, La2, La3, Mg1 and Mg2, a coarser mesh of k-points may change the gradient by up to a quarter, or by 0.04 × 10²¹ V/m² where it is small.", "The remaining notes are on the crystal's structure and ground state.", "The magnetic order is undecided, since the lowest states are too close to rank with confidence. DFT often gives a metal weak moments that the real one lacks, so this one's may not be real."]}, "run_times": {"this_property": ["r²SCAN single point with electric field gradients, 2 runs (12 atoms, spin-polarised): 62 s (300 k-points) and 1.9 min (540 k-points) on 16 vCPUs (AMD EPYC)."]}}